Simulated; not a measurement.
{"formula": "NaCuAlF6", "space_group": "C2/c", "property": "electric field gradients and quadrupole couplings", "method": {"name": "r²SCAN+U (U = 3 eV on Cu)", "program": "dft", "known_error": "In our tests on 74 crystals, none a known magnet or with a U, 83 quadrupole couplings lay typically 10% from the measured ones, but small ones can be far off, and in four salts with nearly degenerate d orbitals Fe's Mössbauer splittings were mostly 1.6 to 3 times too large."}, "notes": ["The gradients are for atoms at rest. Vzz is the tensor's principal value of largest size. A coupling is the size of eQVzz/h, for the isotope's tabulated quadrupole moment Q (Stone, IAEA, INDC(NDS)-0833, 2021). A site's number counts its element's sites in the structure's order.", "The gradients are those of the magnetic state, whose order, uneven filling of the orbitals or slight distortion can give a site a gradient or an asymmetry that the structure's symmetry forbids. Where it makes a site's atoms differ, the largest is given. An NQR line leaves out the hyperfine field of that order, which would split it.", "The remaining notes are on the crystal's structure and ground state.", "In our tests on five chlorides and bromides, the gap in r²SCAN with a U was up to 1.5 eV too narrow. We have tested no fluoride, whose gap may be several eV too narrow.", "r²SCAN+U can choose the wrong magnetic order, or give one to a crystal that really has none.", "With a U, an order of the d orbitals can distort a crystal far more than it really does."], "caution": "The crystal's structure or ground state is in some doubt; see the notes after the results.", "structure": {"cell": {"a": 5.007, "b": 8.962, "c": 9.587, "beta": 90.88}, "sites": [["Na", "4a", 0, 0, 0], ["Cu", "4e", 0, 0.3311, 0.25], ["Al", "4e", 0, 0.6634, 0.25], ["F", "8f", 0.1428, 0.4807, 0.6449], ["F", "8f", 0.1706, 0.1888, 0.649], ["F", "8f", 0.2103, 0.1746, 0.1378]], "relaxed_in": "r²SCAN+U (U = 3 eV on Cu)", "starting_structure": "a calculated one from the Alexandria database"}, "values": {"sites": {"Na": {"Vzz_1e21_V_per_m2": 0.54, "asymmetry": 0.46, "isotope": "23Na", "quadrupole_coupling_size_MHz": 1.37, "highest_NQR_line_MHz": 0.707}, "Cu": {"Vzz_1e21_V_per_m2": 30.2, "asymmetry": 0.08, "Vzz_axis": "towards a neighbouring F", "isotope": "63Cu", "quadrupole_coupling_size_MHz": 160, "highest_NQR_line_MHz": 80.3}, "Al": {"Vzz_1e21_V_per_m2": -0.68, "asymmetry": 0.44, "isotope": "27Al", "quadrupole_coupling_size_MHz": 2.4, "highest_NQR_line_MHz": 0.697}, "F1": {"Vzz_1e21_V_per_m2": -6.24, "asymmetry": 0.72}, "F2": {"Vzz_1e21_V_per_m2": -8.07, "asymmetry": 0.79}, "F3": {"Vzz_1e21_V_per_m2": -6.12, "asymmetry": 0.66}}}, "ground_state": {"method": "r²SCAN+U", "program": "dft", "energy_above_hull_meV_per_atom": 17, "magnetic_order": "ferromagnetic", "kind_of_order_is_decided_in_this_method": false}, "notes_on_the_results": {"notes": ["By Löwdin's projections, Cu's d orbitals hold 9.15 electrons, and dxy + dx²−y² − (dxz + dyz)/2 − dz² is +0.81, with z along the axis of Vzz. These counts move charge from anions to cations, so they compare only between sites with like neighbours, and to about 0.03 electron. A positive imbalance makes Vzz more positive, but uneven p orbitals, which aren't counted, often outweigh it.", "The remaining notes are on the crystal's structure and ground state.", "The crystal's relaxation began in space group P-31c with 18 atoms in the primitive cell, and didn't keep that symmetry.", "The magnetic order is undecided, since the lowest states are too close to rank with confidence.", "The electrons with a U may settle in several states, and this is the lowest that a search found in this cell."]}, "run_times": {"this_property": ["r²SCAN+U single point with electric field gradients (18 atoms, 180 k-points, spin-polarised): 35 s on 16 vCPUs (Intel Xeon).", "r²SCAN+U single point (18 atoms, 180 k-points, spin-polarised): 29 s on 16 vCPUs (Intel Xeon).", "Together these used 17 vCPU-minutes."]}}